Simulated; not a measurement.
{"formula": "LaV(PO4)2", "space_group": "C2", "property": "altermagnetism and spin splitting", "method": {"name": "r²SCAN+U (U = 1 eV on V)", "program": "dft", "known_error": "Its classing of a given order agreed with a second analysis for all 137 antiferromagnets in our tests, so it is as sure as the calculated order and structure."}, "notes": ["These values belong to the calculated collinear order, which may well not be the real one, and another order would have others.", "In the calculated order, spins are opposed in half of the V–V pairs at 4.76 Å and in all at 5.24 Å. The real crystal's pattern can be another.", "The remaining notes are on the crystal's structure and ground state.", "In our tests on oxides, the gap in r²SCAN with a U missed measured ones by 0.5 eV on average, and was about as often too wide as too narrow.", "r²SCAN+U can choose the wrong magnetic order, or give one to a crystal that really has none."], "values": {"is_altermagnet": false, "largest_spin_moment_within_a_sphere_μB": 1.51}, "structure": {"cell": {"a": 7.942, "b": 5.236, "c": 7.281, "beta": 93.92}, "sites": [["La", "2a", 0, 0, 0], ["V", "2b", 0, 0.9639, 0.5], ["P", "4c", 0.1313, 0.4598, 0.2787], ["O", "4c", 0.0088, 0.2313, 0.2969], ["O", "4c", 0.0345, 0.7161, 0.2805], ["O", "4c", 0.1997, 0.4249, 0.087], ["O", "4c", 0.2385, 0.9528, 0.5599]], "relaxed_in": "r²SCAN+U (U = 1 eV on V)", "starting_structure": "a calculated one from the Alexandria database"}, "ground_state": {"method": "r²SCAN+U", "program": "dft", "energy_above_hull_meV_per_atom": 22, "magnetic_order": "antiferromagnetic"}, "notes_on_the_results": {"notes": ["It isn't an altermagnet, since a translation takes one spin's atoms to the other's, which makes the two spins' bands the same at every k-point. None of the orders that were searched is one."]}}